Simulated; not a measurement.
{"fragment": "CH3CH2I", "formula": "C2H5I", "face": "Ir(111)", "about": "Part of a network of reactions for the thermal atomic layer deposition of Ir on itself. The slab was cut from the crystal at rev-vdW-DF2's lattice (a = 3.859 Å), and is 11.1 Å thick, with its lowest 67% of atoms held. In rev-vdW-DF2's tests of this slab with Cl, CO and an adatom, a finer k-mesh than the energies' moved an energy of adsorption by up to 0.02 eV (1.0%), a wider cell (where the site was the same) by 0.05 eV (2.3%), and more held layers by 0.06 eV (2.9%), where the percentages are of those energies' mean size.", "method": "Plane-wave PAW DFT. rev-vdW-DF2 made the structures and vibrations, from starts that learned potentials proposed, and r²SCAN+rVV10, optB88-vdW and RPBE are single points on those structures. optB88-vdW is close kin to rev-vdW-DF2, so their agreement shows little, and RPBE has no dispersion, so it binds large fragments too weakly. A star marks what is adsorbed. Each fragment is alone in its cell on a clean face, where a film that grows is crowded and rough. Energies are electronic, with no zero-point energy unless they say so. The slab is Ir96, with its lowest 64 atoms held, in a cell of 1.03 nm² by 27.5 Å, with a dipole correction. Its k-mesh is 2×2 shifted for structures and 3×3 shifted for energies, which are extrapolated from a Gaussian smearing of 0.2 eV. Each energy had a search for lower electronic states. rev-vdW-DF2's also tested for a magnet, and the other methods have spin only where it found one. Free molecules and solids were relaxed in rev-vdW-DF2 too, in cells and meshes of their own, and each method has one cutoff for them and the slab. Atoms count as bonded within 1.22 times the sum of their covalent radii plus 0.1 Å, and hollows of different stacking aren't told apart. Wavenumbers are with the slab held still, so by the reduced mass the stretch of a bond to one of its atoms is too low, by up to about half where that atom is much the lighter.", "search": "The learned potential PET-MAD relaxed 112 starts, which were made by docking it at random sites. It then tried 64 changes to the lowest. Another learned potential relaxed 144 more starts. DFT relaxed 5 of the proposed structures.", "known_errors": ["Against 9 binding energies of H, O and small molecules on Ru, Rh and Ir, derived from measurements, the mean absolute error was 0.33 eV (29% of the mean size) in rev-vdW-DF2, 0.49 (43%) in r²SCAN+rVV10, 0.33 (29%) in optB88-vdW and 0.29 (25%) in RPBE. In rev-vdW-DF2, all of them were too strong. RPBE's error is mostly that of NH₃ and two alkanes, which it binds too weakly or not at all. In rev-vdW-DF2, 7 differences between them of over 0.2 eV (0.61 on average) were 25% off, and 100% had the right sign. So rev-vdW-DF2 missed our pass mark (0.2 eV and 25%, with differences under 50% off and 85% right in sign). Trends between faces are barely tested. No measured case had a halogen, a precursor or a large ligand, or was on Mo or a compound.", "A random 75 early fragments were searched again, about three times as hard and from another seed. In rev-vdW-DF2 that found a state over 0.1 eV lower (3% of a mean formation energy) in 6 of them, by at most 0.8 eV. The larger ones among them had had about 50 to 65 starts on PET-MAD, where later ones have 112."], "adsorption_energy_eV": {"reaction": "CH3CH2I(g) → CH3CH2I*", "rev-vdW-DF2": -1.17, "r²SCAN+rVV10": -1.42, "optB88-vdW": -1.13, "RPBE": -0.15, "range": "1.27 eV, 131% of their mean size (0.29 eV without RPBE)", "signs": "agree"}, "formation_energy_eV": {"reaction": "2 CH4(g) + HI(g) → CH3CH2I* + 2 H2(g)", "rev-vdW-DF2": 0.06, "r²SCAN+rVV10": -0.03, "optB88-vdW": 0.07, "RPBE": 1.31, "range": "1.34 eV, 365% of their mean size (0.10 eV without RPBE)", "signs": "too near zero to tell"}, "desorption": {"about": "Whole, by detailed balance with an ideal gas, assuming that every collision sticks with no barrier, on 15 sites a nm². It may react sooner. The adsorbate's atoms vibrate harmonically on a rigid slab, with imaginary modes and those under 50 cm⁻¹ raised to that, which understates the entropy of what is loosely bound.", "°C": [200, 300, 400], "rev-vdW-DF2_zero_point_change_on_adsorbing_eV": -0.01, "free_energy_of_adsorption_at_10_Pa_eV": {"rev-vdW-DF2": [0.05, 0.3, 0.54], "r²SCAN+rVV10": [-0.19, 0.05, 0.29], "optB88-vdW": [0.09, 0.33, 0.58]}, "log10_rate_constant_per_s": {"rev-vdW-DF2": [4.3, 6.4, 7.8], "r²SCAN+rVV10": [1.7, 4.2, 5.9], "optB88-vdW": [4.8, 6.7, 8.1], "range": [3.1, 2.5, 2.2]}, "unbound_at_this_structure_or_too_weakly_bound_for_a_rate_in": ["RPBE"]}, "in_rev-vdW-DF2": {"bonded": "I to 3 Ir", "bonds_to_the_slab_Å": {"I8–Ir(s)": [2.7, 2.73, 3.15]}, "own_bonds_Å": {"C1–H2": 1.1, "C1–H3": 1.1, "C1–H4": 1.1, "C1–C5": 1.5, "C5–H6": 1.1, "C5–H7": 1.1, "C5–I8": 2.27}, "bader_charge_e": 0.34, "bader_charges_e": {"C1": 0.03, "H2": 0.01, "H3": 0.03, "H4": 0.03, "C5": -0.14, "H6": 0.04, "H7": 0.06, "I8": 0.29}, "work_function_eV": {"clean": 5.75, "with_it": 4.45}, "d_band_centre_of_the_bonded_atoms_when_clean_eV": -2.13, "largest_move_of_a_slab_atom_Å": 0.06, "wavenumbers_cm-1": "45 47 64 84 105 118 218 236 378 698 902 923 1027 1127 1192 1354 1396 1419 1425 2908 2941 2961 3006 3037", "poses_and_their_eV_above_it_on_the_structures_mesh": [["I to 3 Ir", 0.0], ["I to 1 Ir", 0.0], ["I to 1 Ir", 0.02]], "structure_Å": "C1 0.00 0.00 3.73; H2 -0.40 0.76 4.42; H3 0.89 -0.46 4.19; H4 0.34 0.50 2.80; C5 -1.00 -1.08 3.42; H6 -1.46 -1.56 4.30; H7 -0.65 -1.83 2.70; I8 -2.80 -0.22 2.35; Ir(s) -3.22 -1.63 0.05; Ir(s) -4.63 0.80 0.00; Ir(s) -1.82 0.80 0.05"}, "run_times": ["a search for a fragment's poses with the learned potential PET-MAD (104 atoms): 431 s on 16 vCPUs (AMD EPYC).", "relaxations with a learned potential, and not DFT (104 atoms): 19 s on one shared H100.", "rev-vdW-DF2 relaxation of a slab, 6 runs (96 to 104 atoms): 58 to 292 s each on 16 vCPUs (AMD EPYC).", "rev-vdW-DF2 single point on a slab, with a search for lower electronic states, 4 runs (96 to 104 atoms): 30 to 680 s each on 16 vCPUs (AMD EPYC).", "r²SCAN+rVV10 single point on a slab, with a search for lower electronic states, 2 runs (96 to 104 atoms): 206 to 389 s each on 16 vCPUs (AMD EPYC).", "optB88-vdW single point on a slab, with a search for lower electronic states, 2 runs (96 to 104 atoms): 52 to 86 s each on 16 vCPUs (AMD EPYC).", "RPBE single point on a slab, with a search for lower electronic states, 2 runs (96 to 104 atoms): 39 to 89 s each on 16 vCPUs (AMD EPYC).", "rev-vdW-DF2 force constants of an adsorbate by finite differences in the DFT code, 2 runs (104 atoms): 776 to 858 s each on 16 vCPUs (AMD EPYC)."]}